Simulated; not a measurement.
{"material": "amorphous Zr₅₃La₂₄Hf₂₃ oxide", "family": "amorphous high-κ oxides", "design": {"base": "Zr", "second": "Hf", "second_percent": 23, "third": "La", "third_percent": 24, "fourth": null, "fourth_percent": 0, "nitrogen": 0}, "nominal_atomic_percent": {"Hf": 7.99, "La": 8.33, "O": 65.28, "Zr": 18.4}, "method": "One cell of this glass, which learned potentials quenched from the melt and DFT then relaxed. One cell's values scatter about the glass's. Springs kept the hot anions from pairing. So fast a quench leaves more disorder than a real glass has, and the composition may really crystallise or unmix. VASP then calculated the cells in r²SCAN+rVV10 at one k-point, without spin. A cell counts as relaxed if no force is over 0.15 eV/Å. A learned potential proposes how the ions follow a strain or a field, and directions in which it slides are pinned. That can leave one cell's modulus a fifth too high. The moduli are Voigt's averages, an upper bound. Neighbours are counted within 1.32 times the cation's usual distance to its three nearest anions, and their means are over the cations. The mean bond length averages each kind of bond's median. The formation energy is from the elements' crystals and molecules, whose runs had their own cutoff and k-meshes, with no correction. The electrons' responses are plain r²SCAN's. The spectrum is of independent electrons on a finer mesh, with the empty bands raised by HSE06's shift. Tauc's line is fitted where α is 30,000 to 200,000 per cm, and no gap is given where it ends well below the cells' lowest transitions. The index is at 633 nm, from ε∞ in a finite field, with that spectrum's dispersion.", "check_against_measurements": {"summary": "Against measurements on dense films and bulk glasses of oxides and oxynitrides, this method's mean error, and its root-mean-square error in a change, were: density 1% low and 5% (45 cases); Young's modulus 18% low and 21% (29 cases); index 1% high and 3% (34 cases); dielectric constant κ 3% low and 37% (76 cases); Tauc gap 13% low and 23% (31 cases, and 1 with no value). Over amorphous materials of all sorts, they were 1% high and 2% for 50 bond lengths, and 1% high and 13% for 53 coordination numbers. No formation energy or thermal conductivity was compared.", "properties": {"density": {"bar": "met", "least_change_taken_as_resolved": "12%"}, "Young's modulus": {"bar": "missed, with an error in a change of 21% (23% among films), against a bar of 11% and 64% for predicting no change", "least_change_taken_as_resolved": "26%"}, "refractive index": {"bar": "missed, with an error in a change of 4.1% among films, against a bar of 3.5% and 19% for predicting no change", "least_change_taken_as_resolved": "7%"}, "dielectric constant κ": {"bar": "missed, with an error in a change of 37% (45% among films), against a bar of 15% and 90% for predicting no change", "least_change_taken_as_resolved": "57%"}, "Tauc gap": {"bar": "missed, with an error in a change of 23%, against a bar of 9% and 39% for predicting no change", "least_change_taken_as_resolved": "26%"}, "mean bond length": {"bar": "missed, with an error in a change of 2.7% among films, against a bar of 2% and 22% for predicting no change", "least_change_taken_as_resolved": "4%"}, "mean coordination number": {"bar": "missed, with an error in a change of 13% (15% among films), against a bar of 10% and 69% for predicting no change", "least_change_taken_as_resolved": "17%"}}}, "known_limit": "In the comparison with measurements, five of nine films with much La or Zr had a calculated κ of 1.6 to 1.8 times the measured one, though two of LaLuO₃ had a third too little. So a rise in κ that comes from adding either may not be real.", "atoms_in_the_cell": {"Hf": 8, "La": 8, "O": 64, "Zr": 18}, "density_g_per_cm3": 6.613, "youngs_modulus_gpa": 133.632, "mean_coordination": 6.735, "mean_bond_length_angstrom": 2.229, "formation_energy_ev_per_atom": -3.711, "bulk_modulus_gpa": 122.948, "shear_modulus_gpa": 50.662, "failures": [], "structure_from_the_learned_potential": {"cubic_cell_side_angstrom": 10.973, "positions_angstrom": {"Hf": [[7.908, 2.417, 7.531], [4.775, 8.124, 7.27], [10.944, 4.204, 5.193], [9.201, 5.653, 10.451], [2.058, 9.399, 8.424], [4.417, 9.672, 0.124], [0.82, 4.254, 1.282], [5.429, 0.508, 8.805]], "La": [[10.798, 8.861, 5.261], [8.791, 9.485, 1.765], [4.346, 4.055, 6.736], [6.105, 6.89, 1.59], [2.896, 6.052, 3.911], [1.458, 8.334, 1.526], [1.245, 0.68, 0.208], [3.224, 5.906, 10.242]], "O": [[1.4, 7.292, 5.306], [6.572, 2.233, 9.075], [9.854, 5.082, 1.4], [5.704, 9.083, 5.642], [8.296, 1.033, 1.85], [2.329, 4.802, 8.273], [1.04, 0.619, 2.693], [3.26, 10.651, 9.562], [6.321, 2.818, 0.86], [9.095, 0.915, 6.451], [4.17, 7.709, 0.383], [7.651, 5.013, 2.722], [5.485, 9.243, 9.032], [4.198, 1.67, 7.776], [8.403, 3.812, 10.763], [6.779, 0.358, 7.299], [7.915, 7.625, 3.173], [0.371, 5.022, 3.395], [4.288, 1.565, 2.417], [6.549, 10.868, 3.897], [6.596, 2.586, 3.196], [1.936, 5.941, 1.326], [8.653, 9.513, 9.185], [2.903, 8.375, 3.371], [0.456, 8.116, 7.704], [6.641, 7.346, 7.535], [9.586, 6.084, 5.089], [2.756, 10.204, 1.08], [4.923, 4.729, 8.935], [9.16, 3.142, 3.739], [5.233, 9.87, 2.046], [3.917, 6.517, 6.26], [0.171, 5.132, 10.165], [3.065, 7.591, 8.347], [6.898, 8.708, 0.369], [8.385, 8.781, 5.748], [9.94, 2.435, 8.553], [7.829, 4.419, 8.358], [10.831, 5.103, 7.268], [3.248, 2.414, 5.312], [1.16, 10.57, 6.599], [9.536, 7.512, 0.272], [0.34, 10.569, 9.087], [6.484, 2.891, 6.163], [3.256, 10.966, 4.562], [1.86, 4.752, 5.661], [2.571, 3.502, 2.44], [1.431, 8.346, 10.141], [9.433, 10.656, 4.067], [5.649, 0.356, 10.88], [7.058, 5.616, 5.675], [0.564, 2.289, 4.671], [9.157, 6.897, 8.749], [10.523, 8.014, 2.987], [4.9, 4.914, 0.75], [10.651, 9.888, 0.571], [10.513, 2.519, 1.564], [3.632, 9.86, 7.091], [1.413, 2.045, 7.584], [5.307, 7.458, 3.756], [7.125, 6.137, 10.428], [4.956, 4.568, 3.967], [1.56, 3.077, 10.632], [8.958, 3.739, 6.146]], "Zr": [[10.386, 8.619, 9.674], [2.534, 1.712, 3.549], [9.556, 6.246, 3.062], [0.739, 3.688, 8.816], [4.83, 3.562, 2.279], [7.341, 3.858, 4.594], [1.699, 6.418, 7.047], [10.239, 1.385, 3.343], [10.773, 0.838, 7.598], [6.193, 0.821, 1.965], [7.267, 8.13, 9.423], [2.926, 0.815, 6.493], [8.363, 3.197, 1.689], [4.475, 9.459, 3.863], [6.925, 7.486, 4.967], [8.704, 5.667, 7.095], [7.607, 10.616, 5.553], [6.371, 4.081, 10.098]]}}, "structure_relaxed_by_dft": {"cubic_cell_side_angstrom": 10.933, "positions_angstrom": {"Hf": [[7.878, 2.408, 7.51], [4.768, 8.101, 7.247], [10.892, 4.178, 5.18], [9.166, 5.625, 10.407], [2.061, 9.375, 8.39], [4.425, 9.632, 0.114], [0.814, 4.241, 1.275], [5.4, 0.521, 8.773]], "La": [[10.761, 8.836, 5.245], [8.756, 9.448, 1.761], [4.339, 4.067, 6.681], [6.064, 6.87, 1.591], [2.859, 5.998, 3.871], [1.465, 8.332, 1.528], [1.237, 0.705, 0.198], [3.196, 5.88, 10.211]], "O": [[1.34, 7.222, 5.262], [6.531, 2.238, 9.047], [9.802, 5.039, 1.388], [5.705, 9.055, 5.631], [8.296, 1.025, 1.863], [2.325, 4.793, 8.233], [1.024, 0.59, 2.693], [3.281, 10.629, 9.506], [6.297, 2.781, 0.861], [9.049, 0.91, 6.431], [4.137, 7.679, 0.387], [7.602, 4.995, 2.694], [5.47, 9.197, 8.997], [4.18, 1.696, 7.742], [8.369, 3.784, 10.711], [6.752, 0.354, 7.285], [7.878, 7.599, 3.151], [0.362, 4.98, 3.373], [4.266, 1.547, 2.396], [6.512, 10.816, 3.878], [6.571, 2.557, 3.191], [1.918, 5.933, 1.341], [8.639, 9.503, 9.145], [2.873, 8.354, 3.392], [0.466, 8.087, 7.673], [6.637, 7.303, 7.503], [9.526, 6.031, 5.057], [2.76, 10.197, 1.067], [4.912, 4.744, 8.885], [9.141, 3.143, 3.725], [5.21, 9.822, 2.035], [3.888, 6.516, 6.221], [0.182, 5.119, 10.14], [3.065, 7.572, 8.32], [6.853, 8.693, 0.359], [8.367, 8.723, 5.744], [9.903, 2.43, 8.531], [7.802, 4.411, 8.338], [10.783, 5.087, 7.246], [3.242, 2.419, 5.283], [1.149, 10.53, 6.579], [9.493, 7.481, 0.284], [0.358, 10.533, 9.064], [6.465, 2.863, 6.135], [3.247, 0.004, 4.55], [1.856, 4.717, 5.637], [2.571, 3.494, 2.426], [1.439, 8.316, 10.102], [9.376, 10.602, 4.064], [5.656, 0.352, 10.835], [7.002, 5.578, 5.665], [0.556, 2.263, 4.679], [9.138, 6.886, 8.724], [10.487, 7.985, 2.979], [4.886, 4.893, 0.738], [10.617, 9.852, 0.567], [10.498, 2.5, 1.547], [3.629, 9.826, 7.049], [1.407, 2.04, 7.57], [5.275, 7.427, 3.746], [7.106, 6.124, 10.387], [4.942, 4.546, 3.963], [1.58, 3.083, 10.589], [8.923, 3.718, 6.132]], "Zr": [[10.361, 8.583, 9.641], [2.518, 1.704, 3.535], [9.519, 6.218, 3.038], [0.737, 3.681, 8.77], [4.823, 3.538, 2.272], [7.318, 3.839, 4.575], [1.703, 6.402, 7.013], [10.191, 1.367, 3.33], [10.722, 0.831, 7.573], [6.169, 0.811, 1.958], [7.259, 8.105, 9.386], [2.909, 0.837, 6.473], [8.34, 3.176, 1.677], [4.458, 9.428, 3.859], [6.9, 7.442, 4.948], [8.652, 5.662, 7.072], [7.573, 10.565, 5.536], [6.336, 4.073, 10.067]]}}, "run_times": ["melt and quench on the learned potential PET-MAD-S 1.6 (with VASP's single points, to correct its pressure), 6 runs (98 atoms): 8,192 to 9,173 s each on 4 vCPUs (AMD EPYC).", "r²SCAN+rVV10 relaxation in VASP, 6 runs (98 atoms): 389 to 1,915 s each on 16 vCPUs (AMD EPYC).", "r²SCAN response to a field in VASP, 4 runs (98 atoms): 1,600 to 3,733 s each on 16 vCPUs (AMD EPYC, Intel Xeon).", "r²SCAN+rVV10 force constants in VASP, 4 runs (98 atoms): 953 to 1,155 s each on 16 vCPUs (AMD EPYC).", "r²SCAN+rVV10 elastic constants in VASP, 6 runs (98 atoms): 1,165 to 2,178 s each on 16 vCPUs (AMD EPYC, Intel Xeon).", "HSE06 levels in VASP, 4 runs (98 atoms): 415 to 543 s each on 16 vCPUs (AMD EPYC).", "r²SCAN optical spectrum in VASP, 4 runs (98 atoms): 820 to 1,617 s each on 16 vCPUs (AMD EPYC, Intel Xeon)."]}